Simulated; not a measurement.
{"formula": "SrWO4", "space_group": "I4_1/a", "property": "the phonon spectrum, its stability, and the vibrational entropy and zero-point energy", "method": {"name": "harmonic phonons, starting from the crystal as relaxed in r²SCAN", "program": "dft", "settings": {"functional": "PBEsol"}, "run_in": "PBEsol", "as_run": ["The crystal was first relaxed again in that method, from 14.66 to 14.41 Å³ per atom.", "The LO–TO splitting is from Born charges and ε∞ found by perturbation theory with PBEsol."], "by_quantity": ["standard entropy: PBEsol, harmonic, at 298 K, on the crystal relaxed again in that", "heat capacity: PBEsol, harmonic, at constant volume, at 298 K, on the crystal relaxed again in that", "highest phonon at Γ without LO–TO splitting: PBEsol, harmonic, on the crystal relaxed again in that"], "in_general": "Force constants come from frozen waves, after relaxing the crystal again if the functional is another, and the LO–TO splitting from Born charges. Anharmonicity is left out, so a structure that heat keeps stable can have imaginary modes. Soft modes depend strongly on the cell, and therefore on the functional. Nine in ten simple crystals' entropies lie within 6% of measured ones (76 tests; CRC Handbook; Robie and Hemingway, 1995). The DFT code gives the forces and Born charges. Our own scripts find the force constants and frequencies at the calculated wavevectors. phonopy interpolates between them, and the scripts sum over its modes."}, "notes": ["Harmonic phonons with PBEsol, by frozen waves at 4 distinct wavevectors, interpolated by phonopy from a superlattice that is at least 10 Å across. The crystal was first relaxed again in that method, from 14.66 to 14.41 Å³ per atom. The LO–TO splitting is from Born charges and ε∞ found by perturbation theory with PBEsol.", "Dispersion: every mode's frequency in cm⁻¹ along three lines from Γ, in the reciprocal axes of the conventional cell, up to the wave that doubles the primitive cell. A point with * is interpolated. At ζ = 0 the modes have the field of a long wave along that line."], "structure": {"origin_choice": 2, "cell": {"a": 5.431, "c": 11.93}, "sites": [["Sr", "4a", 0, 0.25, 0.125], ["W", "4b", 0, 0.25, 0.625], ["O", "16f", 0.1411, 0.015, 0.7076]], "relaxed_in": "r²SCAN", "starting_structure": "a calculated one from the Materials Project"}, "values": {"has_no_imaginary_phonon_by_PBEsol": true, "lowest_optical_phonon_at_Γ_(negative_if_imaginary)_by_PBEsol_in_cm⁻¹": 69, "highest_phonon_at_Γ_without_the_LO_shift_by_PBEsol_in_cm⁻¹": 915, "lowest_phonon_among_the_waves_that_double_the_cell_(negative_if_imaginary)_by_PBEsol_in_cm⁻¹": 51, "most_imaginary_phonon_(negative_or_0_if_there_is_none)_by_PBEsol_in_cm⁻¹": 0, "top_of_the_phonon_spectrum_by_PBEsol_in_cm⁻¹": 919, "mean_phonon_frequency_by_PBEsol_in_cm⁻¹": 350, "ratio_of_the_lowest_phonon_gap's_upper_edge_to_its_lower_(1_if_there_is_no_gap)_by_PBEsol": 1.92, "zero-point_energy_by_PBEsol_in_meV_per_atom": 65.1, "vibrational_entropy_at_298_K_by_PBEsol_in_J/(K·mol_of_atoms)": 23.9, "harmonic_heat_capacity_at_298_K_by_PBEsol_in_J/(K·mol_of_atoms)": 19.2}, "notes_on_the_results": {"notes": ["Structure in PBEsol: {\"group\": \"I4_1/a\", \"origin\": 2, \"cell\": {\"a\": 5.405, \"c\": 11.837}, \"sites\": [[\"Sr\", \"4a\", 0, 0.25, 0.125], [\"W\", \"4b\", 0, 0.25, 0.625], [\"O\", \"16f\", 0.1436, 0.0143, 0.7085]]} Neighbours: Sr has 8 O (4 at 2.55 and 4 at 2.59 Å) [SrO₈ triangular dodecahedron]. W has 4 O at 1.79 Å [WO₄ tetrahedron]. O has 1 W at 1.79 Å and 2 Sr at 2.55 and 2.59 Å. The shortest Sr–W distance is 3.82 Å.", "Stability: no mode is imaginary at the wavevectors that were calculated, and the interpolation finds none between them, though it can miss a weak instability to a uniform strain.", "At Γ the optical modes are at 69, 100 (×2), 130 (×2), 130 (×2), 139, 147 (×2), 160, 191, 233, 236 (×2), 240, 296 (×2), 325, 325, 362, 369 (×2), 397, 403, 789, 792 (×2), 796 (×2), 827, 912 and 915 cm⁻¹. That is without the field of a longitudinal wave, which raises no mode above the highest. The whole spectrum's top is 919 cm⁻¹.", "On the zone's boundary, where a wave doubles the cell, the lowest mode at each point is 51 cm⁻¹ at q = (0, 0, 1), 51 cm⁻¹ at q = (1/2, 0, 1/2) and 63 cm⁻¹ at q = (1/2, 1/2, 0). The softest has 62% of its kinetic energy on W, 19% on O and 19% on Sr, and moves the atoms mostly perpendicular to c. Here q is in the reciprocal axes of the conventional cell.", "Branches, with each element's share of their kinetic energy: 28 from 0 to 408 cm⁻¹ (60% O, 21% Sr, 19% W); 6 from 783 to 888 cm⁻¹ (88% O, 12% W); 2 from 910 to 919 cm⁻¹ (100% O). The widest gap between them spans 375 cm⁻¹. The lowest gap runs from 408 to 783 cm⁻¹, and the frequency of its upper edge is 1.92 times that of its lower edge.", "The mean frequency is 350 cm⁻¹. By element it is 135 for Sr, 187 for W and 444 for O. At 298 K the root-mean-square displacement along one axis, averaged over all directions, is 0.088 Å for Sr, 0.083 Å for W and 0.106 Å for O.", "The zero-point energy is 65.1 meV per atom, and the vibrational free energy, with it, is 28 meV per atom at 298 K, −72 at 600 K and −259 at 1000 K. At 298 K the entropy is 23.9 and the heat capacity at constant volume 19.2 J/(K·mol of atoms), which is 77% of 3R. These leave out anharmonicity and thermal expansion.", "Along (ζ, 0, 0), ζ = 0: 0 (×3), 69, 100 (×2), 130, 130 (×2), 138, 139, 147, 160, 186, 191, 233, 236 (×2), 240, 296, 325, 325, 328, 362, 369 (×2), 397, 403, 789, 792 (×2), 796, 827, 888, 912, 915; ζ = 1/2*: 56, 63, 77, 90, 94, 102, 106, 118, 137, 139, 146, 150, 180, 186, 190, 199, 208, 225, 291, 303, 307, 341, 343, 355, 368, 373, 382, 388, 785, 790, 795, 805, 820, 880, 912, 917; ζ = 1: 51 (×2), 75 (×2), 76 (×2), 115 (×2), 149 (×4), 168 (×2), 189 (×2), 195 (×2), 315 (×2), 326 (×2), 347 (×2), 370 (×2), 396 (×2), 783 (×2), 805 (×2), 856 (×2), 914 (×2).", "Along (ζ, ζ, 0), ζ = 0: as above; ζ = 1/4*: 40, 47, 76, 84, 97, 100, 112, 122, 127, 141, 149, 154, 166, 190, 201, 202, 219, 242, 266, 298, 302, 338, 353, 355, 358, 369, 383, 399, 790, 796, 798, 803, 815, 876, 912, 917; ζ = 1/2: 63 (×2), 83 (×2), 93 (×2), 110 (×2), 133 (×2), 157 (×2), 179 (×2), 188 (×2), 227 (×2), 290 (×2), 327 (×2), 357 (×2), 364 (×2), 383 (×2), 792 (×2), 806 (×2), 839 (×2), 915 (×2).", "Along (0, 0, ζ), ζ = 0: 0 (×3), 69, 100 (×2), 130 (×2), 130 (×2), 147 (×2), 152, 160, 191, 233, 236 (×2), 288, 296 (×2), 325, 325, 362, 369 (×2), 403, 408, 792 (×2), 796 (×2), 827, 881, 912, 915; ζ = 1/2*: 31 (×2), 49, 76, 89 (×2), 120 (×2), 141 (×2), 146, 155 (×2), 157, 187, 215 (×2), 220, 301, 307 (×2), 333, 335, 352, 370 (×2), 400, 403, 786 (×2), 802 (×2), 836, 873, 914, 914; ζ = 1: 51 (×2), 75 (×2), 76 (×2), 115 (×2), 149 (×4), 168 (×2), 189 (×2), 195 (×2), 315 (×2), 326 (×2), 347 (×2), 370 (×2), 396 (×2), 783 (×2), 805 (×2), 856 (×2), 914 (×2)."]}, "run_times": {"this_calculation": ["PBEsol single point, 45 runs: from 4 s (12 atoms, 75 k-points) to 41 s (24 atoms, 36 k-points) on 4 vCPUs, summing to 12 min.", "PBEsol relaxation (12 atoms, 75 k-points, 6 steps): 17 s on 4 vCPUs (Intel Xeon).", "PBEsol single point with band energies, 2 runs (12 atoms, 75 k-points): 5 s (bands at 49 k-points) and 9 s (bands at 3 k-points) on 4 vCPUs.", "PBEsol DFPT permittivity and Born charges with their ground state (12 atoms, 75 k-points, 75-point k-mesh for the density and further k-points of its own for the field's response): 17 s on 16 vCPUs (Intel Xeon).", "phonopy, phonon spectrum and thermal properties from given force constants (12 atoms): 4 s on 4 vCPUs (AMD EPYC).", "phonopy, phonon dispersion from given force constants (12 atoms): 1 s on 4 vCPUs (AMD EPYC).", "Together these used 56 vCPU-minutes."]}}